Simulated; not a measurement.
{"formula": "Y2MoO6", "space_group": "C2/c", "property": "orbital make-up of the electronic states", "method": {"name": "r²SCAN, with Löwdin's projections of the states", "program": "our DFT code", "known_error": "In our tests on 61 crystals, our DFT code and VASP agreed within 0.05 eV on a centre and 1 point on a share nine times in ten, but another choice of orbitals often changes a share by 10 to 60% of itself, and typically moves a centre by 0.1 eV, or by 0.3 for an early metal's d and 0.7 for a metal's p."}, "notes": ["Our DFT code projects the states on free atoms' orbitals, made orthogonal by Löwdin's method, and our own script averages over energy, so counts and shares are approximate.", "A shell's centre is the mean energy of the middle 80% of its filled states, over all its element's atoms, and its marks are the means around their 10% and 90% points. Its count includes its share of the bonds, so a formally empty shell has one too.", "What a shell has below the lowest energy that is counted, as in the 2s bands of N, O and F, is left out, so its count can be short.", "Energies are from the valence-band top, and states are counted down to −12 eV. A shell may have gaps between its marks, so its centre is a mean and needn't be a level. Weight in a distant band can pull a mark far out, and the centre too.", "The shares of the highest filled and the lowest empty state are means over any states that are degenerate with them. Those within 0.3 eV can differ, since a flatter band nearby can outweigh that state.", "The rest of the states lies in shells that aren't named, such as most elements' outer s, or in no orbital, as between the atoms. Most metals' empty p shells aren't projected on, so their neighbours' counts and shares take in part of that weight.", "The d shell of Y is wide enough to take in part of the neighbours' states, so its weight in the filled states can be too high.", "The remaining notes are on the crystal's structure and ground state.", "The gap in r²SCAN is typically 20 to 30% too narrow, by our tests."], "values": {"filled_shells": {"Y 4d": {"electrons_per_atom": 1.1, "centre_eV": -2.87, "lower_mark_eV": -5.2, "upper_mark_eV": -1.1}, "Mo 4d": {"electrons_per_atom": 3.3, "centre_eV": -5.05, "lower_mark_eV": -5.8, "upper_mark_eV": -3.6}, "O 2p": {"electrons_per_atom": 4.8, "centre_eV": -2.7, "lower_mark_eV": -5.2, "upper_mark_eV": -0.9}}, "shares_within_0.3_eV_of_the_valence_band_top_percent": {"O 2p": 93, "Y 4d": 4, "the rest": 2}, "shares_within_0.3_eV_of_the_conduction_band_bottom_percent": {"Mo 4d": 60, "O 2p": 30, "Y 4d": 6, "the rest": 5}, "shares_of_the_highest_filled_state_percent": {"O 2p": 94, "Y 4d": 4, "the rest": 2}, "shares_of_the_lowest_empty_state_percent": {"Mo 4d": 61, "O 2p": 27, "Y 4d": 4, "the rest": 8}}, "structure": {"cell": {"a": 16.381, "b": 11.032, "c": 5.353, "beta": 108.41}, "sites": [["Y", "4e", 0, 0.1077, 0.25], ["Y", "4e", 0, 0.6358, 0.25], ["Y", "8f", 0.1679, 0.1162, 0.8789], ["Mo", "8f", 0.1545, 0.3594, 0.4399], ["O", "8f", 0.0722, 0.2355, 0.5838], ["O", "8f", 0.08, 0.4682, 0.4872], ["O", "8f", 0.0917, 0.0187, 0.0787], ["O", "8f", 0.106, 0.2801, 0.1339], ["O", "8f", 0.2281, 0.296, 0.7408], ["O", "8f", 0.2354, 0.4482, 0.3643]], "relaxed_in": "r²SCAN", "starting_structure": "a measured one from the Crystallography Open Database"}, "ground_state": {"method": "r²SCAN", "program": "our DFT code", "energy_above_hull_meV_per_atom": 0, "magnetic_order": "none"}, "run_times": {"this_property": ["Our DFT code, r²SCAN single point with density of states (36 atoms, 45 k-points, 539-point k-mesh for the density of states): 1.7 min on 16 vCPUs (AMD EPYC)."]}}